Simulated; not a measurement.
{"formula": "GaAlAs2", "space_group": "R3m", "property": "point defect", "of": {"defect": "Mg on Ga's site"}, "method": {"name": "DD-RSH-CAM supercell at one k-point, with the atoms held where r²SCAN left them after a search in PBEsol, and corrected for its size", "program": "VASP 6.6.1, with our DFT code for the band gap and the permittivities, and pydefect 0.10.1 for the correction", "known_error": "Four deep acceptors' levels were 0.4 to 1.2 eV deeper than measured."}, "notes": ["Charges from +1 to −1 were calculated, in a supercell of 48 atoms whose images lie 10.6 Å apart. There, at one mean-value k-point, away from Γ, VASP relaxed six defect structures with PBEsol, and then, with r²SCAN, the best at each charge that the defect held. A relaxation stops, often at its first step in the second functional, once it is predicted to gain under 4 meV more in the first or 8 meV in the second, and that gain is counted. One that runs out of steps may have up to 50 meV left. The size correction (after Kumagai and Oba) uses a static permittivity of 11.7 to 11.8 by axis.", "Only the nearest neighbours are listed, so longer bonds may be left out.", "A shallow level's depth isn't the hybrid's own, since the model takes its mass and permittivity from the study in r²SCAN.", "The remaining notes are on the crystal's structure and ground state.", "The gap in r²SCAN is typically 20 to 30% too narrow, by our tests."], "caution": "Some of these results are doubtful; see the notes after them.", "values": {"host_band_gap_eV": 1.92, "stable_charges": [0, -1], "transition_levels": [{"charges": "0/-1", "above_valence_band_eV": 0.04, "below_conduction_band_eV": 1.88, "kind": "shallow acceptor"}]}, "structure": {"cell": {"a": 4.012, "c": 19.652}, "sites": [["Ga", "3a", 0, 0, 0], ["Al", "3a", 0, 0, 0.4995], ["As", "3a", 0, 0, 0.125], ["As", "3a", 0, 0, 0.6247]], "relaxed_in": "r²SCAN", "starting_structure": "a calculated one from the Materials Project"}, "ground_state": {"method": "r²SCAN", "program": "our DFT code", "energy_above_hull_meV_per_atom": 3, "magnetic_order": "none"}, "notes_on_the_results": {"notes": ["VASP then ran DD-RSH-CAM on two of the defect's structures and on the perfect cell, with the atoms held. Those are the states that were stable in r²SCAN or might become so, and the hybrid hasn't tested any other charge. The valence-band top is the perfect cell's highest level, moved by r²SCAN's step from its k-point to the true top, and the gap of 1.9 eV is DD-RSH-CAM's by our DFT code. DD-RSH-CAM's share of exact exchange falls from 100% at short range to 10% at long range, which is the inverse of the crystal's electronic permittivity, and is half way between at 0.4 Å.", "As the Fermi level rises through the gap, the defect's charge goes from 0 to −1. (0/−1) is shallow: no deeper state of its hole was found, and a hydrogen-like model with a calculated band mass of 0.43 free-electron masses binds it by roughly 0.042 eV. No positive state was found to be stable in the gap.", "Counting from the valence-band top, the study from r²SCAN's energies, in HSE06's gap of 1.7 eV, has (0/−1) shallow, about 0.042 eV from the valence-band top by a hydrogen-like model.", "At a charge of −1, it has 4 As at 2.54 Å, where Ga had 4 As at 2.46 Å.", "In DD-RSH-CAM some of the charge is in a band at a charge of 0, so that state is left out.", "These further numbers aren't settled. A state at a charge of 0 isn't counted, since some of the charge is in a band. If it is counted, then by DD-RSH-CAM's own states, at 0 and −1, (0/−1) lies 0.29 eV above the valence-band top. The energy of so spread a hole depends on the cell. At its one k-point, the perfect crystal's highest filled level lies 0.11 eV below the valence-band top, and the hole gains up to 0.19 eV by exchange with itself."]}, "run_times": {"this_property": ["Our DFT code, r²SCAN DFPT permittivity and Born charges with their ground state (4 atoms, 256 k-points, 864-point k-mesh for the density and further k-points of its own for the field's response): 1.7 min on 4 vCPUs (Intel Xeon Platinum 8259CL).", "Our DFT code, RPA@r²SCAN dielectric matrix at one q-point with its ground state (4 atoms, 4 k-points, 820 empty bands, 150 eV screening cutoff): 8 s on 4 vCPUs (AMD EPYC).", "Our DFT code, DD-RSH-CAM single point (4 atoms, 196 k-points): 24 s on 16 vCPUs (AMD EPYC).", "Our DFT code, DD-RSH-CAM's screened stand-in single point with band energies (4 atoms, 196 k-points, bands at 1 k-point): 35 s on 16 vCPUs (AMD EPYC).", "Our DFT code, r²SCAN single point (4 atoms, 108 k-points): 4 s on 4 vCPUs (AMD EPYC).", "Our DFT code, HSE06 single point with band energies (4 atoms, 196 k-points, bands at 1 k-point): 27 s on 16 vCPUs (AMD EPYC).", "Our DFT code, r²SCAN single point with band energies (4 atoms, 196 k-points, bands at 4 k-points): 8 s on 4 vCPUs (AMD EPYC).", "Our DFT code, r²SCAN DFPT Γ-point phonons, permittivity and Born charges with their ground state (4 atoms, 256 k-points, 864-point k-mesh for the density and further k-points of its own for the field's response): 47 s on 4 vCPUs (AMD EPYC 9R45).", "pydefect, finite-size charge corrections, 6 runs: 2 s each on 4 vCPUs (AMD EPYC), summing to 12 s.", "Its runs, timed or not, include those on the perfect crystal, and the semilocal search for the defect's structures."]}}